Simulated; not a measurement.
{"material": "amorphous Ge₁₀Se₅₇S₃₃", "family": "selector and phase-change alloys", "design": {"base": "Se", "second": "Ge", "second_percent": 10, "third": "S", "third_percent": 33, "fourth": null, "fourth_percent": 0}, "nominal_atomic_percent": {"Ge": 10.0, "S": 33.0, "Se": 57.0}, "method": "One cell of this glass, which learned potentials quenched from the melt and DFT then relaxed. One cell's values scatter about the glass's. The melts were cooled under a load, which was chosen to bring six trial glasses near their measured densities. So fast a quench leaves more disorder than a real glass has, and the composition may really crystallise or unmix. VASP then calculated the cells in r²SCAN+rVV10 at one k-point, without spin. A cell counts as relaxed if no force is over 0.15 eV/Å. A learned potential proposes how the ions follow a strain or a field, and directions in which it slides are pinned. That can leave one cell's modulus a fifth too high. The moduli are Voigt's averages, an upper bound. Neighbours are counted within 0.4 Å of the sum of their covalent radii but not across four-membered rings, and their means are over the atoms. The mean bond length averages each kind of bond's median. The formation energy is from the elements' crystals and molecules, whose runs had their own cutoff and k-meshes, with no correction. The electrons' responses are plain r²SCAN's. The spectrum is of independent electrons on a finer mesh, with the empty bands raised by HSE06's shift. Tauc's line is fitted where α is 100,000 to 400,000 per cm. The index is at 1550 nm, from that spectrum alone. The index leaves out the defects' absorption, below the Tauc gap or under 0.25 eV in r²SCAN. A nearly gapless cell's index can be a fifth from the others'.", "check_against_measurements": {"summary": "Against measurements on chalcogenide films and glasses, this method's mean error, and its root-mean-square error in a change, were: density 3% low and 4% (32 cases, and 1 with no value); Young's modulus 14% low and 20% (32 cases); index 7% high and 11% (18 cases); dielectric constant κ 4% high and 24% (8 cases, and 2 with no value); Tauc gap 22% low and 29% (27 cases). Over amorphous materials of all sorts, they were 1% high and 2% for 50 bond lengths, and 1% high and 13% for 53 coordination numbers. Between like materials the Tauc gap did no better than predicting no change. There were too few cases to judge dielectric constant κ. No formation energy or thermal conductivity was compared.", "properties": {"density": {"bar": "met", "least_change_taken_as_resolved": "10%"}, "Young's modulus": {"bar": "missed, with an error in a change of 20%, against a bar of 13% and 44% for predicting no change", "least_change_taken_as_resolved": "22%"}, "refractive index": {"bar": "missed, with an error in a change of 11%, against a bar of 3.5% and 22% for predicting no change", "least_change_taken_as_resolved": "13%"}, "mean bond length": {"bar": "missed, with an error in a change of 2.7% among films, against a bar of 2% and 22% for predicting no change", "least_change_taken_as_resolved": "4%"}, "mean coordination number": {"bar": "missed, with an error in a change of 13% (15% among films), against a bar of 10% and 69% for predicting no change", "least_change_taken_as_resolved": "17%"}}, "failed": {"Tauc gap, between like materials": "an error in a change of 29%, against a bar of 9% and 24% for predicting no change"}}, "atoms_in_the_cell": {"Ge": 10, "S": 33, "Se": 57}, "density_g_per_cm3": 3.539, "youngs_modulus_gpa": 11.866, "mean_coordination": 2.2, "mean_bond_length_angstrom": 2.277, "formation_energy_ev_per_atom": -0.004, "static_dielectric_constant": 6.546, "refractive_index": 2.346, "tauc_gap_ev": 1.843, "bulk_modulus_gpa": 9.745, "shear_modulus_gpa": 4.574, "electronic_dielectric_constant": 5.546, "hse06_gap_between_levels_at_gamma_ev": 2.113, "failures": [], "structure_from_the_learned_potential": {"cubic_cell_side_angstrom": 14.269, "positions_angstrom": {"Ge": [[4.663, 6.555, 11.506], [11.788, 8.092, 9.86], [11.153, 7.342, 13.262], [10.623, 3.293, 7.769], [8.337, 11.785, 12.587], [6.121, 6.985, 8.338], [11.932, 2.097, 3.113], [9.453, 6.699, 7.741], [12.861, 6.101, 7.117], [12.385, 13.017, 4.06]], "S": [[11.077, 7.185, 6.331], [8.465, 5.868, 14.151], [11.455, 5.165, 12.774], [3.568, 7.413, 3.776], [5.157, 2.705, 11.012], [11.358, 9.937, 8.634], [6.747, 10.647, 1.086], [9.009, 1.26, 9.667], [9.852, 0.116, 8.218], [0.461, 4.917, 4.414], [6.881, 2.954, 3.714], [12.699, 5.96, 1.836], [12.583, 9.837, 6.968], [12.641, 3.879, 7.025], [5.939, 14.185, 9.351], [3.009, 6.079, 10.012], [10.04, 6.722, 9.882], [6.404, 2.388, 7.213], [2.648, 11.132, 6.561], [9.98, 1.437, 6.619], [8.878, 8.094, 3.517], [10.102, 12.991, 11.971], [7.783, 8.1, 7.34], [6.841, 8.088, 3.532], [9.644, 4.429, 2.602], [7.757, 0.91, 12.764], [8.926, 7.654, 13.269], [12.091, 8.869, 11.924], [5.517, 0.62, 7.367], [12.08, 13.113, 6.261], [5.315, 5.624, 6.725], [10.737, 3.681, 4.182], [13.831, 1.747, 4.256]], "Se": [[12.747, 13.648, 14.068], [12.479, 10.8, 3.17], [4.695, 3.836, 7.778], [12.15, 7.918, 1.131], [8.126, 10.052, 10.977], [7.265, 12.759, 5.172], [9.777, 0.319, 13.483], [1.658, 2.852, 11.322], [1.785, 8.151, 2.571], [4.356, 5.188, 13.434], [2.839, 12.757, 8.011], [0.186, 14.03, 3.455], [6.307, 8.531, 1.392], [1.599, 0.15, 6.674], [13.671, 6.818, 9.248], [8.153, 11.395, 9.059], [8.86, 10.915, 0.468], [13.671, 11.734, 6.937], [0.488, 6.089, 13.107], [1.81, 2.134, 7.783], [10.739, 2.619, 10.06], [5.206, 12.17, 4.204], [8.246, 2.904, 1.881], [3.473, 1.311, 11.277], [9.316, 4.466, 12.652], [2.475, 4.244, 4.931], [10.713, 0.067, 3.029], [3.778, 5.33, 3.234], [8.704, 4.557, 7.222], [6.51, 13.337, 12.984], [3.742, 1.287, 0.243], [1.989, 10.453, 3.247], [3.226, 8.356, 14.138], [0.288, 2.02, 9.636], [0.214, 11.184, 1.943], [8.928, 11.776, 3.834], [13.786, 1.42, 0.325], [2.168, 13.744, 0.318], [4.75, 8.895, 8.639], [12.051, 2.865, 0.866], [0.7, 10.819, 10.797], [3.628, 1.927, 2.488], [0.514, 5.468, 1.067], [4.666, 8.783, 12.258], [0.144, 6.83, 5.464], [5.876, 3.446, 12.966], [13.194, 12.42, 10.427], [5.649, 1.191, 3.536], [2.596, 12.086, 11.141], [2.59, 8.004, 9.018], [3.052, 11.909, 13.5], [13.623, 14.127, 11.851], [9.576, 9.768, 4.829], [6.688, 5.948, 10.393], [1.079, 8.384, 13.209], [5.899, 12.056, 8.947], [4.589, 10.48, 5.731]]}}, "structure_relaxed_by_dft": {"cubic_cell_side_angstrom": 14.341, "positions_angstrom": {"Ge": [[4.714, 6.573, 11.59], [11.85, 8.159, 9.866], [11.205, 7.379, 13.273], [10.66, 3.306, 7.799], [8.401, 11.841, 12.696], [6.156, 6.99, 8.413], [12.055, 2.055, 3.079], [9.512, 6.726, 7.784], [12.897, 6.15, 7.108], [12.556, 13.046, 4.037]], "S": [[11.097, 7.203, 6.307], [8.544, 5.894, 14.17], [11.525, 5.196, 12.805], [3.664, 7.453, 3.853], [5.127, 2.629, 11.156], [11.334, 9.965, 8.604], [6.75, 10.72, 1.144], [9.064, 1.177, 9.649], [9.831, 0.093, 8.124], [0.391, 4.876, 4.433], [6.815, 3.116, 3.721], [12.716, 5.979, 1.782], [12.592, 9.909, 6.965], [12.711, 3.92, 7.11], [5.843, 14.236, 9.397], [3.033, 6.144, 10.101], [10.182, 6.683, 9.9], [6.508, 2.371, 7.327], [2.659, 11.156, 6.664], [9.962, 1.488, 6.592], [8.913, 8.22, 3.463], [10.195, 13.034, 12.11], [7.833, 8.136, 7.447], [6.874, 8.088, 3.452], [9.746, 4.374, 2.644], [7.799, 0.876, 12.668], [8.969, 7.672, 13.246], [12.15, 8.93, 11.941], [5.556, 0.633, 7.41], [12.167, 13.199, 6.24], [5.33, 5.652, 6.78], [10.862, 3.62, 4.202], [13.99, 1.714, 4.194]], "Se": [[12.862, 13.794, 14.138], [12.611, 10.81, 3.203], [4.767, 3.831, 7.792], [12.123, 7.942, 1.098], [8.154, 10.127, 11.046], [7.287, 12.834, 5.311], [9.791, 0.398, 13.485], [1.665, 2.954, 11.301], [1.842, 8.198, 2.72], [4.361, 5.193, 13.519], [2.862, 12.855, 8.012], [0.281, 14.054, 3.432], [6.35, 8.585, 1.324], [1.631, 0.17, 6.66], [13.78, 7.017, 9.16], [8.189, 11.482, 9.135], [8.876, 10.98, 0.521], [13.689, 11.811, 7.024], [0.51, 6.052, 13.193], [1.875, 2.123, 7.81], [10.809, 2.516, 10.043], [5.244, 12.245, 4.294], [8.244, 2.935, 1.956], [3.398, 1.323, 11.506], [9.388, 4.494, 12.686], [2.433, 4.309, 5.006], [10.881, 0.006, 2.963], [3.714, 5.348, 3.287], [8.738, 4.582, 7.274], [6.567, 13.4, 13.069], [3.709, 1.341, 0.35], [2.003, 10.529, 3.299], [3.215, 8.386, 14.156], [0.312, 2.048, 9.658], [0.242, 11.127, 1.911], [8.922, 11.885, 3.933], [13.917, 1.478, 0.346], [2.154, 13.864, 0.325], [4.847, 8.936, 8.769], [12.124, 2.891, 0.856], [0.726, 10.909, 10.946], [3.603, 1.928, 2.617], [0.491, 5.559, 1.124], [4.707, 8.814, 12.325], [0.067, 6.833, 5.4], [5.889, 3.471, 13.055], [13.312, 12.52, 10.493], [5.63, 1.308, 3.716], [2.656, 12.145, 11.281], [2.663, 8.084, 9.125], [3.061, 11.995, 13.626], [13.71, 14.252, 11.9], [9.504, 9.825, 4.879], [6.71, 5.908, 10.454], [1.071, 8.354, 13.195], [5.929, 12.116, 8.918], [4.588, 10.513, 5.74]]}}, "run_times": ["melt and quench on a learned NEP in LAMMPS, and an anneal on PET-MAD-S 1.6, 6 runs (100 atoms): 660 to 834 s each on 4 vCPUs (Intel Xeon).", "r²SCAN+rVV10 relaxation in VASP, 6 runs (100 atoms): 384 to 5,780 s each on 16 vCPUs (AMD EPYC, Intel Xeon).", "r²SCAN response to a field in VASP, 3 runs (100 atoms): 1,317 to 2,269 s each on 16 vCPUs (AMD EPYC, Intel Xeon).", "r²SCAN+rVV10 force constants in VASP, 3 runs (100 atoms): 550 to 756 s each on 16 vCPUs (AMD EPYC, Intel Xeon).", "r²SCAN+rVV10 elastic constants in VASP, 6 runs (100 atoms): 978 to 1,594 s each on 16 vCPUs (AMD EPYC).", "HSE06 levels in VASP, 4 runs (100 atoms): 236 to 313 s each on 16 vCPUs (AMD EPYC, Intel Xeon).", "r²SCAN optical spectrum in VASP, 4 runs (100 atoms): 496 to 1,413 s each on 16 vCPUs (AMD EPYC, Intel Xeon).", "r²SCAN response to a field in VASP, with no result: 3,800 s on 16 vCPUs (Intel Xeon)."]}